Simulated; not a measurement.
{"formula": "DyMo6Se8", "space_group": "R-3", "property": "optical response and colour of a metal", "method": {"name": "r²SCAN", "program": "our DFT code", "known_error": "In our tests on 21 metals, its reflectance near 633 nm missed the measured one by 4 percentage points in the median, but by 19 to 28 in copper, TiN and AuAl₂, and in an earlier test by 38 in VN."}, "notes": ["The spectrum is that of independent particles, without local fields or spin–orbit coupling. The free electrons' damping isn't calculated, but taken as 0.1 eV. The transitions between bands are smeared by 0.1 eV, and their lifetimes, which would smooth peaks and dips, are left out.", "A reflectance is a flat surface's at normal incidence, and the colour is that of its mirror reflection in daylight. They and ε are means over polarisations. The film is free-standing and has that mean ε, and the sunlight is AM1.5G. The sphere is far smaller than the wavelength, and a value for a range is a mean over photon energy.", "The 4f electrons of Dy are held in the core, so every transition from or to them is missing.", "The lowest plasmon is taken as the first energy at which ε₁ rises through zero with an ε₂ under 2, or under 5 if that zero is sharp. The strongest peak of energy loss can lie far higher. Over 8 eV ε₁ often grazes zero, so the plasmon can be many eV wide, and another zero could have counted. Its energy hasn't been tested against measurement.", "The remaining notes are on the crystal's structure and ground state.", "Dy is calculated as trivalent, with its 4f electrons held in the core, so their moment and levels are left out. Its PAW file is pslibrary's, regenerated with an added f projector that was set by agreement with VASP."], "structure": {"cell": {"a": 9.503, "c": 11.818}, "sites": [["Dy", "3a", 0, 0, 0], ["Mo", "18f", 0.0175, 0.1695, 0.4063], ["Se", "6c", 0, 0, 0.2369], ["Se", "18f", 0.0057, 0.6267, 0.7485]], "relaxed_in": "r²SCAN", "starting_structure": "a calculated one from the Materials Project"}, "values": {"unscreened_plasma_energy_of_free_electrons_eV": 1.25, "least_unscreened_plasma_energy_over_polarisations_eV": 0.83, "polarisation_of_plasmon_and_onset": "along c", "lowest_plasmon_eV": 21.16, "interband_onset_eV": null, "reflectance_percent": {"450 nm": 43, "550 nm": 44, "633 nm": 44, "650 nm": 44}, "permittivity_at_633_nm": {"ε1": 21, "ε2": 11}, "interband_ε2": {"0.5 eV": 8.4, "0.75 eV": 4.0, "1 eV": 2.4, "1.25 eV": 3.0, "1.5 eV": 5.2, "2 eV": 12, "3 eV": 13, "5 eV": 13}, "colour_CIELAB": {"L*": 72, "a*": 1, "b*": 2, "C*": 2}, "sunlight_absorbed_by_an_opaque_piece_percent": 60, "daylight_through_a_10_nm_film_percent": 27, "width_of_hyperbolic_range_eV": 0.0, "absorption_of_a_small_sphere_in_water_um2_per_um3": {"400 to 700 nm": 6.9, "700 to 1350 nm": 1.4}, "mean_interband_ε2_from_800_to_2500_nm": 3.8}, "ground_state": {"method": "r²SCAN", "program": "our DFT code", "energy_above_hull_meV_per_atom": 14, "magnetic_order_without_4f_moments": "none"}, "notes_on_the_results": {"notes": ["The free electrons' plasma energy is 1.25 eV (0.8 across c and 1.8 along c). The plasmon is given for light polarised along c, where the crystal conducts best. That polarisation's ε₁ first rises through zero at 0.45 eV, but with an ε₂ of 8.8 that is too damped to count as a plasmon. The lowest zero that is sharp, or has little loss, is the plasmon at 21.16 eV.", "Up to 8 eV, the mean ε₂ of the transitions between bands has a local peak of 19 at 3.9 eV. For light polarised along c, the ε₂ of the transitions between bands is already over 1 at 0.3 eV, the lowest energy that is looked at, so no onset is given. A clear window, in which it stays under 1 just above the plasmon, is looked for only where the plasmon lies under 5 eV.", "At 633 nm, depending on the polarisation, it reflects 46% across c and 42% along c, a contrast of 4 points.", "The absorption of a small sphere of it in water has no strong, clear peak between 0.5 and 5 eV, but rises to 40 μm² per μm³ by 5 eV. The sphere's plasmon needs ε₁ near −3.5 and a small ε₂.", "From 4.20 eV to 4.75 eV, ε₁ is negative for one polarisation and positive for another, and that is the widest of several such stretches. But to count as hyperbolic it has to be larger in size than ε₂ in both, and no such range is 0.05 eV wide. Within that stretch it comes nearest at 4.51 eV, where ε is 2.0 + 16i across c and −2.0 + 16i along c.", "The remaining notes are on the crystal's structure and ground state.", "The ground state's Fermi level lies about 0.2 eV below a gap of about 1.0 eV, with 1 hole between them for every 15 atoms."]}, "run_times": {"this_property": ["Our DFT code, r²SCAN single point with independent-particle optics (15 atoms, 250 k-points, 235 bands, k·p interpolation between the k-points): 65 s on 16 vCPUs (AMD EPYC)."]}}